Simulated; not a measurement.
{"formula": "YVO3", "space_group": "Pnma", "property": "core-level binding energy in X-ray photoemission", "of": {"line": "Y 3d5/2"}, "method": {"name": "r²SCAN+U (U = 1 eV on V) without the valence electrons' spin–orbit coupling, with a core electron taken out of one atom in a supercell of 80 atoms, and the valence electrons relaxed (ΔSCF)", "program": "dft", "known_error": "We have set no line with a U against a measurement. Without one, r²SCAN's own energies in crystals with a gap were usually too high, by up to 1.3 eV for a 1s line and 3.8 for others."}, "notes": ["The spins were started in the crystal's ferromagnetic order.", "Counted from the valence band's top, an energy tells as much of that top as of the atom's charge, and a spectrum that is counted from the Fermi level would lie higher.", "The energies are the calculation's own, with no measured line to set their scale. In the supercell, the DFT code's search for a lower state of the electrons was off. Satellites, vibrations and surfaces are left out.", "The remaining notes are on the crystal's structure and ground state.", "In our tests on oxides, the gap in r²SCAN with a U missed measured ones by 0.5 eV on average, and was about as often too wide as too narrow.", "r²SCAN+U can choose the wrong magnetic order, or give one to a crystal that really has none."], "values": {"binding_energy_from_the_valence_band_top_eV": 157.37, "counted_from": "the valence band's top"}, "structure": {"cell": {"a": 5.683, "b": 7.534, "c": 5.273}, "sites": [["Y", "4c", 0.0711, 0.25, 0.4808], ["V", "4a", 0, 0, 0], ["O", "4c", 0.4559, 0.25, 0.6141], ["O", "8d", 0.189, 0.5567, 0.695]], "relaxed_in": "r²SCAN+U (U = 1 eV on V)", "starting_structure": "a measured one from the Crystallography Open Database"}, "ground_state": {"method": "r²SCAN+U", "program": "dft", "energy_above_hull_meV_per_atom": 0, "magnetic_order": "ferromagnetic"}, "notes_on_the_results": {"notes": ["The same calculation in plain r²SCAN gives 157.77 eV.", "The hole leaves the supercell charged. The DFT code adds 0.36 eV for its periodic images, with the electrons' permittivity of 5.7 to 6.3 that it gives in PBEsol+U."]}, "run_times": {"this_property": ["r²SCAN+U single point (20 atoms, 32 k-points, spin-polarised): 15 s on 4 vCPUs (AMD EPYC).", "PBEsol+U DFPT permittivity and Born charges with their ground state (20 atoms, 144 k-points, 576-point k-mesh for the field's response in a reduced basis, spin-polarised): 5.5 min on 16 vCPUs (AMD EPYC).", "pydefect, image-charge correction: 1 s on 4 vCPUs (Intel Xeon).", "r²SCAN+U ΔSCF core-level binding energy from a ground state and a core-hole run (80 atoms, 2×2×2 k-mesh, spin-polarised): 2.9 min on 16 vCPUs (AMD EPYC).", "r²SCAN single point (20 atoms, 32 k-points, spin-polarised): 26 s on 4 vCPUs (AMD EPYC).", "r²SCAN ΔSCF core-level binding energy from a ground state and a core-hole run (80 atoms, 2×2×2 k-mesh, spin-polarised): 2.7 min on 16 vCPUs (AMD EPYC).", "Together these used 3.0 vCPU-hours."]}}